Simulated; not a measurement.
{"formula": "GaAl2Te3", "space_group": "C2/m", "property": "infrared spectrum", "method": {"name": "r²SCAN+rVV10, from the harmonic vibrations at Γ and the Born charges, with the response to a field in r²SCAN", "program": "dft", "known_error": "In our tests of r²SCAN on 200 measured infrared and Raman lines of 41 crystals, half of the frequencies were within 1.6% and nine in ten within 7%, soft ones worst, but no intensity was compared with a measurement."}, "notes": ["By symmetry, the optical modes are 12Ag + 6Bg, seen in Raman spectra alone; and 5Au + 10Bu, seen in infrared spectra alone.", "Only a few kinds of bond are examined in naming a mode's motion, so it may also stretch others.", "The lines are at their harmonic, transverse frequencies. Stability away from Γ wasn't calculated. Intensities are areas, averaged over directions and for a mole of the formula as it's written. A relative one has the largest as 100, and is null where symmetry forbids the line. Brackets give the direction of the field that is absorbed. Only the main shares of the kinetic energy are given.", "The values leave out spin–orbit coupling.", "The remaining notes are on the crystal's structure and ground state.", "The gap in r²SCAN+rVV10 is typically 20 to 30% too narrow, by our tests."], "values": {"infrared_active_lines": 15, "strongest_line_cm-1": 260, "its_intensity_km_per_mol": 341, "total_intensity_km_per_mol": 981, "highest_polar_longitudinal_frequency_cm-1": 373, "lines": [{"frequency_cm-1": 43, "symmetry": "Ag", "relative_intensity": null, "raman_active": true, "kinetic_energy": "Te 76%, Ga 16%"}, {"frequency_cm-1": 44, "symmetry": "Bg", "relative_intensity": null, "raman_active": true, "kinetic_energy": "Te 71%, Ga 23%"}, {"frequency_cm-1": 46, "symmetry": "Bu (⊥ b)", "relative_intensity": 0, "raman_active": false, "kinetic_energy": "Te 77%"}, {"frequency_cm-1": 54, "symmetry": "Ag", "relative_intensity": null, "raman_active": true, "kinetic_energy": "Te 86%"}, {"frequency_cm-1": 56, "symmetry": "Au (∥ b)", "relative_intensity": 0, "raman_active": false, "kinetic_energy": "Te 81%"}, {"frequency_cm-1": 60, "symmetry": "Bg", "relative_intensity": null, "raman_active": true, "kinetic_energy": "Te 77%"}, {"frequency_cm-1": 66, "symmetry": "Ag", "relative_intensity": null, "raman_active": true, "kinetic_energy": "Te 69%, Ga 28%"}, {"frequency_cm-1": 71, "symmetry": "Bg", "relative_intensity": null, "raman_active": true, "kinetic_energy": "Te 86%"}, {"frequency_cm-1": 73, "symmetry": "Au (∥ b)", "relative_intensity": 0, "raman_active": false, "kinetic_energy": "Te 75%, Ga 16%"}, {"frequency_cm-1": 81, "symmetry": "Ag", "relative_intensity": null, "raman_active": true, "kinetic_energy": "Te 76%"}, {"frequency_cm-1": 90, "symmetry": "Bu (⊥ b)", "relative_intensity": 0, "raman_active": false, "kinetic_energy": "Te 85%"}, {"frequency_cm-1": 97, "symmetry": "Bu (⊥ b)", "relative_intensity": 0, "raman_active": false, "kinetic_energy": "Te 87%"}, {"frequency_cm-1": 113, "symmetry": "Ag", "relative_intensity": null, "raman_active": true, "kinetic_energy": "Te 96%"}, {"frequency_cm-1": 116, "symmetry": "Ag", "relative_intensity": null, "raman_active": true, "kinetic_energy": "Te 98%"}, {"frequency_cm-1": 116, "symmetry": "Bu (⊥ b)", "relative_intensity": 0, "raman_active": false, "kinetic_energy": "Te 96%"}, {"frequency_cm-1": 164, "symmetry": "Au (∥ b)", "relative_intensity": 29, "raman_active": false, "kinetic_energy": "Ga 63%, Te 37%", "motion": "stretches Ga–Te"}, {"frequency_cm-1": 165, "symmetry": "Ag", "relative_intensity": null, "raman_active": true, "kinetic_energy": "Ga 47%, Te 43%", "motion": "stretches Ga–Te"}, {"frequency_cm-1": 165, "symmetry": "Bg", "relative_intensity": null, "raman_active": true, "kinetic_energy": "Ga 63%, Te 37%", "motion": "stretches Ga–Te"}, {"frequency_cm-1": 168, "symmetry": "Bu (⊥ b)", "relative_intensity": 11, "raman_active": false, "kinetic_energy": "Ga 62%, Te 33%", "motion": "stretches Ga–Te"}, {"frequency_cm-1": 189, "symmetry": "Ag", "relative_intensity": null, "raman_active": true, "kinetic_energy": "Ga 65%, Te 29%", "motion": "stretches Ga–Te"}, {"frequency_cm-1": 195, "symmetry": "Bu (⊥ b)", "relative_intensity": 65, "raman_active": false, "kinetic_energy": "Al 45%, Ga 30%, Te 26%"}, {"frequency_cm-1": 214, "symmetry": "Bu (⊥ b)", "relative_intensity": 11, "raman_active": false, "kinetic_energy": "Al 48%, Ga 32%, Te 20%"}, {"frequency_cm-1": 253, "symmetry": "Au (∥ b)", "relative_intensity": 11, "raman_active": false, "kinetic_energy": "Al 84%, Te 16%", "motion": "stretches Al–Te"}, {"frequency_cm-1": 256, "symmetry": "Bg", "relative_intensity": null, "raman_active": true, "kinetic_energy": "Al 86%", "motion": "stretches Al–Te"}, {"frequency_cm-1": 260, "symmetry": "Au (∥ b)", "relative_intensity": 100, "raman_active": false, "kinetic_energy": "Al 84%, Te 16%", "motion": "stretches Al–Te"}, {"frequency_cm-1": 261, "symmetry": "Bg", "relative_intensity": null, "raman_active": true, "kinetic_energy": "Al 85%, Te 15%", "motion": "stretches Al–Te"}, {"frequency_cm-1": 287, "symmetry": "Ag", "relative_intensity": null, "raman_active": true, "kinetic_energy": "Al 86%", "motion": "stretches Al–Te"}, {"frequency_cm-1": 294, "symmetry": "Bu (⊥ b)", "relative_intensity": 12, "raman_active": false, "kinetic_energy": "Al 83%", "motion": "stretches Al–Te"}, {"frequency_cm-1": 328, "symmetry": "Ag", "relative_intensity": null, "raman_active": true, "kinetic_energy": "Al 90%", "motion": "stretches Al–Te"}, {"frequency_cm-1": 330, "symmetry": "Bu (⊥ b)", "relative_intensity": 31, "raman_active": false, "kinetic_energy": "Al 88%", "motion": "stretches Al–Te"}, {"frequency_cm-1": 370, "symmetry": "Bu (⊥ b)", "relative_intensity": 17, "raman_active": false, "kinetic_energy": "Al 83%", "motion": "stretches Al–Te"}, {"frequency_cm-1": 370, "symmetry": "Ag", "relative_intensity": null, "raman_active": true, "kinetic_energy": "Al 75%, Ga 22%"}, {"frequency_cm-1": 422, "symmetry": "Ag", "relative_intensity": null, "raman_active": true, "kinetic_energy": "Al 98%"}]}, "structure": {"cell": {"a": 17.849, "b": 4.083, "c": 10.626, "beta": 105.17}, "sites": [["Ga", "4i", 0.2403, 0, 0.3103], ["Al", "4i", 0.1356, 0, 0.4232], ["Al", "4i", 0.4342, 0, 0.9159], ["Te", "4i", 0.1576, 0, 0.0587], ["Te", "4i", 0.1606, 0, 0.6785], ["Te", "4i", 0.4577, 0, 0.6734]], "relaxed_in": "r²SCAN+rVV10", "starting_structure": "a calculated one from the Open Quantum Materials Database"}, "ground_state": {"method": "r²SCAN+rVV10", "program": "dft", "energy_above_hull_meV_per_atom": 0, "magnetic_order": "none"}, "notes_on_the_results": {"notes": ["The Born charges, as means over directions and each element's atoms, are 1.51 for Ga, 1.65 for Al and −1.60 for Te. A line's dipole needn't follow from the mean Born charges, since their principal values run from 0.45 to 2.26 for Ga, from 0.83 to 2.22 for Al and from −2.27 to −0.71 for Te."]}, "run_times": {"this_property": ["r²SCAN+rVV10 finite-difference Γ-point phonons with their ground state (12 atoms, 60 k-points): 1.8 min on 16 vCPUs (AMD EPYC).", "r²SCAN DFPT permittivity and Born charges with their ground state (12 atoms, 60 k-points, 160-point k-mesh for the density and further k-points of its own for the field's response): 18 min on 4 vCPUs (AMD EPYC 7R43).", "Together these used 1.7 vCPU-hours."]}}